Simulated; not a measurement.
{"formula": "K5CuSb2", "space_group": "R-3m", "property": "phonon spectrum", "method": {"name": "harmonic phonons by finite displacements in r²SCAN+rVV10", "program": "The DFT code for the forces and phonopy 4.13 for the interpolation, with our own scripts for the force constants and sums", "known_error": "In our tests of r²SCAN on insulators without moments, the highest optical frequency at Γ, without any longitudinal shift, was typically 1.3% from the measured one (91 crystals) and the entropy at 298 K 1.2% (62), with nine in ten within about 6 and 4%, but one soft polar mode was 30% too low."}, "notes": ["The force constants are from frozen waves at 4 distinct wavevectors, on a superlattice that is at least 11 Å across.", "The LO–TO splitting is from Born charges and ε∞ found by perturbation theory with r²SCAN.", "The optical frequencies at Γ are without the shift of the longitudinal modes.", "The sums over the modes are given whether or not the crystal survives to each temperature, and leave out anharmonicity and thermal expansion.", "An instability between the calculated wavevectors could be missed, as could a weak one to a uniform strain.", "The Debye temperature is that of a Debye spectrum with the same mean frequency, and can lie far from the usual one, which rests on the sound waves.", "The dispersion's lines are in the reciprocal axes of the conventional cell, and run from Γ up to the wave that doubles the primitive cell. A point with * is interpolated, which is least sure for the lowest branches, and can make a real mode imaginary. At ζ = 0 the longitudinal modes have their shift for that direction.", "Wavevectors q are in the reciprocal axes of the conventional cell.", "The values leave out spin–orbit coupling.", "The remaining notes are on the crystal's structure and ground state.", "The gap in r²SCAN+rVV10 is typically 20 to 30% too narrow, by our tests.", "With spin–orbit coupling a gap in r²SCAN+rVV10 is usually too narrow, so it needn't be nearer the real one than the gap without."], "caution": "Some of these results are doubtful; see the notes after them.", "values": {"has_imaginary_modes": null, "highest_frequency_cm-1": 255, "optical_frequencies_at_gamma_cm-1": [38, 38, 56, 59, 59, 82, 82, 83, 90, 96, 96, 103, 111, 111, 122, 137, 137, 137, 137, 146, 248], "highest_longitudinal_frequency_at_gamma_cm-1": 255, "frequencies_at_zone_boundary_cm-1": {"q = (0, 0, 3/2)": [10, 10, 30, 30, 55, 59, 71, 71, 74, 74, 80, 91, 97, 97, 110, 111, 111, 113, 137, 137, 138, 138, 154, 255], "q = (0, 1/2, 1)": [30, 38, 42, 44, 62, 63, 68, 74, 76, 79, 80, 82, 88, 90, 96, 114, 117, 119, 131, 132, 140, 147, 148, 249], "q = (1/2, 0, 1/2)": [32, 32, 47, 48, 56, 68, 70, 71, 73, 74, 79, 79, 88, 99, 106, 107, 113, 122, 134, 135, 138, 146, 150, 248]}, "dispersion_cm-1": {"(ζ, 0, 0)": {"ζ = 0": [0, 0, 0, 38, 38, 56, 59, 60, 82, 83, 87, 90, 96, 103, 111, 111, 117, 122, 137, 137, 137, 144, 146, 248], "ζ = 3/8*": [27, 30, 45, 47, 57, 63, 70, 71, 73, 75, 82, 83, 89, 99, 100, 111, 113, 122, 134, 135, 141, 145, 147, 248], "ζ = 3/4*": [26, 39, 41, 46, 49, 59, 61, 63, 76, 80, 83, 87, 88, 102, 106, 107, 113, 120, 134, 135, 138, 144, 152, 251], "ζ = 9/8*": [16, 26, 33, 42, 45, 55, 61, 71, 74, 79, 85, 93, 94, 100, 108, 109, 112, 117, 135, 135, 139, 141, 152, 253], "ζ = 3/2": [30, 38, 42, 44, 62, 63, 68, 74, 76, 79, 80, 82, 88, 90, 96, 114, 117, 119, 131, 132, 140, 147, 148, 249]}, "(ζ, ζ, 0)": {"ζ = 0": [0, 0, 0, 38, 38, 56, 59, 60, 82, 83, 87, 90, 96, 103, 111, 111, 117, 122, 137, 137, 137, 144, 146, 248], "ζ = 1/6*": [18, 37, 37, 48, 52, 60, 68, 68, 70, 74, 84, 88, 93, 100, 102, 108, 114, 121, 136, 138, 142, 143, 146, 248], "ζ = 1/4*": [23, 38, 46, 54, 59, 59, 68, 72, 73, 74, 75, 85, 95, 97, 98, 108, 114, 119, 136, 137, 142, 142, 148, 248], "ζ = 1/3*": [26, 35, 54, 56, 58, 62, 67, 69, 73, 76, 78, 79, 94, 96, 97, 111, 116, 116, 137, 138, 140, 140, 150, 248], "ζ = 1/2": [30, 38, 42, 44, 62, 63, 68, 74, 76, 79, 80, 82, 88, 90, 96, 114, 117, 119, 131, 132, 140, 147, 148, 249]}, "(0, 0, ζ)": {"ζ = 0": [0, 0, 0, 38, 38, 59, 59, 77, 82, 82, 83, 95, 96, 96, 103, 111, 111, 127, 137, 137, 137, 137, 146, 255], "ζ = 3/8*": [4, 4, 18, 37, 37, 61, 61, 72, 81, 81, 87, 93, 96, 96, 105, 111, 111, 124, 137, 137, 137, 137, 148, 255], "ζ = 3/4*": [7, 7, 34, 34, 35, 64, 64, 66, 79, 79, 85, 95, 96, 96, 107, 111, 111, 118, 137, 137, 137, 137, 151, 255], "ζ = 9/8*": [9, 9, 31, 31, 49, 61, 68, 68, 76, 76, 81, 94, 97, 97, 109, 111, 111, 114, 137, 137, 138, 138, 153, 255], "ζ = 3/2": [10, 10, 30, 30, 55, 59, 71, 71, 74, 74, 80, 91, 97, 97, 110, 111, 111, 113, 137, 137, 138, 138, 154, 255]}}, "density_of_states": {"bin_width_cm-1": 20, "percent_of_modes": [1, 9, 12, 22, 15, 14, 13, 9, 0, 0, 0, 0, 4]}, "mean_frequency_cm-1": 96, "mean_frequency_by_element_cm-1": {"K": 96, "Cu": 120, "Sb": 83}, "debye_temperature_of_the_mean_frequency_K": 184, "widest_gap_cm-1": 94, "branch_groups": [{"branches": 23, "range_cm-1": [0, 154], "kinetic_energy_percent": {"K": 65, "Sb": 25}}, {"branches": 1, "range_cm-1": [248, 255], "kinetic_energy_percent": {"Cu": 77, "Sb": 23}}], "zero_point_energy_meV_per_atom": 17.8, "vibrational_free_energy_meV_per_atom": {"50 K": 16, "100 K": 8, "200 K": -24, "298 K": -68, "600 K": -247, "1000 K": -545}, "vibrational_entropy_J_per_K_mol_atoms": {"50 K": 9.8, "100 K": 22.3, "200 K": 38.0, "298 K": 47.6, "600 K": 64.8, "1000 K": 77.5}, "isochoric_heat_capacity_J_per_K_mol_atoms": {"50 K": 14.3, "100 K": 21.0, "200 K": 23.8, "298 K": 24.4, "600 K": 24.8, "1000 K": 24.9}, "isochoric_specific_heat_at_298_K_J_per_g_K": 0.388, "mean_on_site_force_constant_N_per_m": {"K": 24, "Cu": 77, "Sb": 69}, "rms_displacement_along_one_axis_at_298_K_Å": null, "rms_displacement_along_one_axis_at_0_K_Å": null, "rms_displacement_by_axis_at_298_K_Å": null}, "structure": {"cell": {"a": 5.892, "c": 27.878}, "sites": [["K", "3a", 0, 0, 0], ["K", "6c", 0, 0, 0.1364], ["K", "6c", 0, 0, 0.2834], ["Cu", "3b", 0, 0, 0.5], ["Sb", "6c", 0, 0, 0.4114]], "relaxed_in": "r²SCAN+rVV10", "starting_structure": "a calculated one from the Materials Project"}, "ground_state": {"method": "r²SCAN+rVV10", "program": "dft", "energy_above_hull_meV_per_atom": 4, "magnetic_order": "none"}, "notes_on_the_results": {"notes": ["The zone's boundary is listed only where a wave doubles the cell. The softest mode there has 64% of its kinetic energy on Sb and 36% on K, and moves the atoms mostly perpendicular to c.", "A mode at Γ or on the zone's boundary is too soft, beside the calculation's noise, to be sure of its frequency or that it's real, so the displacements are unsettled and may be far off, and the sums at 50 to 200 K are less sure than the rest.", "The remaining notes are on the crystal's structure and ground state.", "An estimate puts this formula's other structure higher. It rests on a stored DFT result in the DFT code's r²SCAN, shifted by a fit to the scale of the DFT code's r²SCAN+rVV10. Only the shift depends on a structure that a learned potential relaxed."]}, "run_times": {"this_property": ["r²SCAN+rVV10 single point (8 atoms, 128 k-points): 13 s on 4 vCPUs (AMD EPYC).", "r²SCAN+rVV10 single point, 33 runs: from 9 s (8 atoms, 128 k-points) to 27 s (16 atoms, 64 k-points) on 16 vCPUs (AMD EPYC), summing to 10 min.", "r²SCAN DFPT permittivity and Born charges with their ground state (8 atoms, 108 k-points, further k-points of its own for the field's response): 21 s on 16 vCPUs (AMD EPYC).", "phonopy, phonon spectrum and thermal properties from given force constants (8 atoms): 2 s on 4 vCPUs (AMD EPYC).", "phonopy, phonon density of states from given force constants (8 atoms): 2 s on 4 vCPUs (AMD EPYC).", "phonopy, phonon dispersion from given force constants (8 atoms): 2 s on 4 vCPUs (AMD EPYC).", "Together these used 2.8 vCPU-hours."]}}